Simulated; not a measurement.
{"formula": "Mg2P2O7", "space_group": "C2/m", "property": "point defect", "of": {"defect": "F on O's site", "site": ["O", "8j", 0.2264, 0.1524, 0.2203]}, "method": {"name": "r²SCAN supercell at one k-point, searched from several starting structures in PBEsol, corrected for its size, and set against HSE06's band edges", "program": "VASP 6.6.1, with our DFT code for the band edges and the permittivity, and pydefect 0.10.1 for the correction", "known_error": "Twenty donors' levels were 0.15 eV from measured ones on average, but the seven deeper than 0.1 eV were 0.4 off and the worst 1.4; formation energies were 0.5 eV off for Schottky and Frenkel pairs, nearly all in halides, and a like calculation of neutral oxygen vacancies was 0.8 eV off."}, "notes": ["Only the nearest neighbours are listed, so longer bonds may be left out.", "The remaining notes are on the crystal's structure and ground state.", "The gap in r²SCAN is typically 20 to 30% too narrow, by our tests."], "caution": "Some of these results are doubtful; see the notes after them.", "values": {"stable_charges": null, "transition_levels": null, "formation_energy_with_fermi_level_at_valence_band_top_eV": null, "formation_energy_with_fermi_level_in_mid_gap_eV": null}, "structure": {"cell": {"a": 6.462, "b": 8.288, "c": 4.507, "beta": 103.66}, "sites": [["Mg", "4g", 0, 0.3121, 0], ["P", "4i", 0.2198, 0, 0.4065], ["O", "2c", 0, 0, 0.5], ["O", "4i", 0.3811, 0, 0.7131], ["O", "8j", 0.2264, 0.1524, 0.2203]], "relaxed_in": "r²SCAN", "starting_structure": "a calculated one from the Materials Project"}, "ground_state": {"method": "r²SCAN", "program": "our DFT code", "energy_above_hull_meV_per_atom": 0, "magnetic_order": "none"}, "notes_on_the_results": {"notes": ["Charges from +1 to −1 were calculated, in a supercell of 88 atoms whose images lie 9.8 Å apart. There, at one mean-value k-point, away from Γ, VASP relaxed eleven defect structures with PBEsol, and then, with r²SCAN, the best at each charge that the defect held. A relaxation stops, often at its first step in the second functional, once it is predicted to gain under 4 meV more in the first or 8 meV in the second, and that gain is counted. One that runs out of steps may have up to 50 meV left. The size correction (after Kumagai and Oba) uses a static permittivity of 6.1 to 11.6 by axis. Of three sites it is on the one that is lowest at a charge of +1, by 0.16 and 0.85 eV in PBEsol. Its other charges were started only there, and on another site its levels may differ.", "The band edges are HSE06's, by our DFT code, 7.5 eV apart. Aligned by the mean electrostatic potential, HSE06's valence-band top lies 0.88 eV below r²SCAN's, and its conduction-band bottom 0.31 eV above r²SCAN's, whose gap is 6.31 eV with the supercell's settings. Unless it is said below, a deep level stays put while those edges move, so its depth changes by that edge's shift.", "The defect's levels aren't settled, since at a charge of −1 the whole cell rearranged. Started from the same rearrangement, the perfect supercell gains nothing that matters in PBEsol, so the rearrangement is the defect's own, and reaches too far for this cell.", "The study goes on without counting those runs of the defect, so none of the numbers below is settled. That leaves no calculated state at a charge of −1, though one there may be stable. It may lie far lower, so any formation energy below may be far too high, and any charge beyond those that were calculated is a guess. As the Fermi level rises through the gap, the defect's charge goes from +1 to 0. (+1/0) lies 4.84 eV above the valence-band top and 2.66 eV below the conduction-band bottom. A missing state could only deepen the donor level.", "At a charge of +1, it has 1 P at 1.61 Å and 1 Mg at 2.24 Å, where O had 1 P at 1.52 Å and 1 Mg at 2.05 Å. At a charge of 0, with one unpaired electron and 45% of the atoms' spin on one P, it has 2 Mg at 1.95 to 2.03 Å and 1 P at 2.29 Å, where O had 1 P at 1.52 Å and 1 Mg at 2.05 Å, and lies 0.5 Å off the site, and 2 O atoms have moved 0.6 to 0.8 Å away from the defect's site.", "Formation energy, not settled: 1.34 eV with the Fermi level in mid-gap (−2.41 eV at the valence-band top and 2.43 eV at the conduction-band bottom), under the conditions of growth that favour the defect most, with chemical potentials, counted from the elements at 0 K, of −3.82 eV for F and −3.24 eV for O, in equilibrium with elemental P, solid MgP₂O₆ from the Materials Project and solid MgF₂ from the Materials Project. Where the energy is below zero, the defect would form until it had moved the Fermi level.", "At a charge of 0 the defect can capture a hole from the valence-band top, which frees 4.84 eV. Its luminescence isn't settled, since its levels aren't, so these numbers are only for information. The atoms then move, by 8.0 amu^½ Å in mass-weighted distance, and give 3.79 eV to phonons, so the emission peaks at 1.05 eV. Of that relaxation, 0.46 eV is the correction for the cell's size, mostly for the ions' polarisation beyond it. The motion and its forces are only those within the cell. By the forces that set off that motion, the phonons' mean energy is 41 meV, and so the Huang–Rhys factor is 92. That makes the band 0.93 eV wide at half its height in the cold, and 1.14 eV at 300 K. The two states' parabolas cross 0.07 eV up, which is the classical barrier to capture without light. Any error in HSE06's gap passes into these energies.", "At a charge of −1 at least one starting structure didn't settle, or rearranged the whole cell, and is left out.", "These further numbers aren't settled. A state at a charge of −1 isn't counted, since the whole cell rearranged. If it is counted, then by r²SCAN's own states, at +1, 0 and −1, (+1/−1) lies 3.32 eV below the conduction-band bottom.", "Another form of this crystal is 4 meV per atom lower, so this one may be unstable to a distortion that this supercell can't hold."]}, "run_times": {"this_property": ["Our DFT code, r²SCAN single point (11 atoms, 80 k-points): 5 s on 4 vCPUs (AMD EPYC).", "Our DFT code, HSE06 single point with band energies (11 atoms, 48 k-points, bands at 2 k-points): 16 s on 16 vCPUs (AMD EPYC).", "Our DFT code, r²SCAN single point with band energies (11 atoms, 192 k-points, bands at 4 k-points): 6 s on 4 vCPUs (AMD EPYC).", "Our DFT code, r²SCAN DFPT Γ-point phonons, permittivity and Born charges with their ground state (11 atoms, 80 k-points, further k-points of its own for the field's response): 13 s on 16 vCPUs (AMD EPYC).", "pydefect, finite-size charge corrections, 13 runs: 2 to 3 s each on 4 vCPUs (AMD EPYC), summing to 38 s.", "Its runs, timed or not, include those on the perfect crystal, and any on an element, but not those behind its hull of competing phases."]}}